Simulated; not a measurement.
{"formula": "Y2Au4Zn3In", "space_group": "P-4m2", "property": "plasma frequency and Fermi velocity", "method": {"name": "r²SCAN", "program": "Our DFT code and BoltzTraP2 26.3.1", "known_error": "In our tests on 28 metals, its plasma frequencies missed the measured ones by 13% in the median and were mostly too high, most of all in the magnets Fe and FeSn, at 1.7 and 2.6 times the measured."}, "notes": ["BoltzTraP2 interpolated the bands from 654 irreducible k-points. The sums over the Fermi surface are at 300 K, without spin–orbit coupling. The plasma frequency is Drude's, unscreened. All electrons are taken to have one mean free path λ, which isn't calculated. Correlations that make electrons heavier are left out."], "structure": {"cell": {"a": 4.164, "c": 11.564}, "sites": [["Y", "2g", 0, 0.5, 0.2409], ["Au", "1a", 0, 0, 0], ["Au", "1b", 0.5, 0.5, 0], ["Au", "2g", 0, 0.5, 0.6544], ["Zn", "1c", 0.5, 0.5, 0.5], ["Zn", "2g", 0, 0.5, 0.8681], ["In", "1d", 0, 0, 0.5]], "relaxed_in": "r²SCAN", "starting_structure": "a calculated one from the Alexandria database"}, "values": {"plasma_frequency_eV": 5.6, "rms_fermi_velocity_1e5_m_per_s": 7.08, "resistivity_times_mean_free_path_1e-16_ohm_m2": 11.5, "lowest_plasma_frequency_eV": 4.3, "highest_plasma_frequency_eV": 6.14, "resistivity_times_mean_free_path_along_best_axis_1e-16_ohm_m2": 9.63, "resistivity_times_mean_free_path_along_worst_axis_1e-16_ohm_m2": 18.9}, "ground_state": {"method": "r²SCAN", "program": "our DFT code", "energy_above_hull_meV_per_atom": 73, "magnetic_order": "none"}, "repeats": [{"of": "a sum over the Fermi surface", "report": ["Fermi surface at 300 K, on the structure that our DFT code relaxed, by BoltzTraP2 on VASP's bands in r²SCAN without spin–orbit coupling.", "The plasma frequency is 6.15 eV in the ab plane and 4.34 along c, with a root mean square of 5.61. The root-mean-square velocity is 7.12 × 10⁵ m/s. On its own k-mesh and at 300 K, this sum has 0.48 states per eV and atom at the Fermi level.", "With one mean free path for all electrons, the resistivity times that path is 9.64 × 10⁻¹⁶ Ω m² in the ab plane and 18.7 along c, with a harmonic mean of 11.5.", "Each run chooses its own uniform k-mesh, which here has 7,744 points, so part of any difference from another run may be the mesh's."], "run_times": {"this_calculation": ["BoltzTraP2, band interpolation and Boltzmann transport, 4 runs (10 atoms, 9 bands): from 9 s (50 irreducible k-points) to 16 s (654 irreducible k-points) on 4 vCPUs, summing to 44 s."]}}], "notes_on_the_results": {"notes": ["The plasma frequency is 6.14 eV in the ab plane and 4.30 along c, with a root mean square of 5.60. On their own k-mesh, these sums have 0.48 states per eV and atom at the Fermi level.", "The resistivity times λ is 9.63 × 10⁻¹⁶ Ω m² in the ab plane and 18.9 along c, with a harmonic mean of 11.5."]}, "run_times": {"this_property": ["Our DFT code, r²SCAN single point with band energies (10 atoms, 256 k-points, bands at 50 k-points): 32 s on 4 vCPUs (Intel Xeon).", "Our DFT code, r²SCAN single point with band energies, 6 runs (10 atoms, 256 k-points): from 13 s (bands at 105 k-points) to 62 s (bands at 320 k-points) on 16 vCPUs, summing to 3.1 min.", "BoltzTraP2, band interpolation and Boltzmann transport, 4 runs (10 atoms, 9 bands): from 6 s (50 irreducible k-points) to 13 s (654 irreducible k-points) on 4 vCPUs (Intel Xeon), summing to 37 s.", "Together these used 54 vCPU-minutes."]}}